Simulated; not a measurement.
{"formula": "Na2ZrSnS4", "space_group": "P2/m", "property": "band gap", "method": {"name": "HSE06, without phonons or spin–orbit coupling, but for the values that name the coupling", "program": "dft", "known_error": "In our tests on 27 semiconductors to which it gave under 1 eV, HSE06 missed the measured gap by 0.2 eV on average."}, "notes": ["The change that spin–orbit coupling makes to the gap is from HSE06 made self-consistent with it.", "Coordinates of k are in the reciprocal axes of the conventional cell."], "caution": "The crystal's structure or ground state is in some doubt; see the notes after the results.", "structure": {"cell": {"a": 6.86, "b": 3.876, "c": 6.985, "beta": 108.45}, "sites": [["Na", "1a", 0, 0, 0], ["Na", "1f", 0, 0.5, 0.5], ["Zr", "1e", 0.5, 0.5, 0], ["Sn", "1g", 0.5, 0, 0.5], ["S", "2m", 0.2807, 0, 0.7777], ["S", "2n", 0.2742, 0.5, 0.2301]], "relaxed_in": "r²SCAN", "starting_structure": "a calculated one from the Alexandria database"}, "values": {"band_gap_eV": 0.24, "gap_type": "indirect", "valence_top_at": "zone-boundary point k = (0, 0, 0.5)", "conduction_bottom_at": "Γ", "least_direct_gap_eV": 0.47, "least_direct_gap_at": "zone-boundary point k = (0.5, 0, −0.5)", "band_gap_with_spin_orbit_eV": 0.24, "least_direct_gap_with_spin_orbit_eV": 0.47}, "ground_state": {"method": "r²SCAN", "program": "dft", "energy_above_hull_meV_per_atom": 50, "band_gap_eV": 0.0, "band_gap_with_spin_orbit_eV": 0.0, "magnetic_order": "none"}, "notes_on_the_results": {"notes": ["The remaining notes are on the crystal's structure and ground state.", "The ground state's bands, in r²SCAN, touch or overlap only slightly, and that functional can close a real gap."]}, "run_times": {"this_property": ["HSE06 single point with band energies, 4 runs (8 atoms): from 13 s to 21 s (both of those: 54 k-points, bands at 5 k-points) on 16 vCPUs (Intel Xeon), summing to 66 s.", "HSE06+SOC single point with band energies, 2 runs (8 atoms, 54 k-points): 85 s (bands at 5 k-points) and 1.7 min (bands at 2 k-points) on 16 vCPUs (Intel Xeon).", "Together these used 68 vCPU-minutes."]}}